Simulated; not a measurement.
{"formula": "BaCu4S3", "space_group": "Cmcm", "property": "self-trapping of a carrier as a small polaron", "of": {"carrier": "hole"}, "method": {"name": "r²SCAN supercell at one k-point, searched from several distortions in PBEsol, with the carrier's self-interaction avoided by taking its energy from an orbital of the distorted, neutral cell and its forces from a run with a twentieth of it", "program": "VASP 6.6.1, with our DFT code for the permittivities", "known_error": "In 34 cases in oxides and halides, of which only three were free holes, it agreed with measurement on whether a carrier traps itself."}, "notes": ["A starting distortion around a single atom was calculated for Cu and S, and for no other element.", "Only a few of the crystal's bonds and sites were distorted, so a trap elsewhere isn't ruled out.", "The remaining notes are on the crystal's structure and ground state.", "r²SCAN puts Cu's and Ag's filled d levels too high, so such a compound's gap is typically 0.6 to 1.1 eV too narrow, and can close."], "caution": "Some of these results are doubtful; see the notes after them.", "structure": {"cell": {"a": 3.93, "b": 14.476, "c": 10.099}, "sites": [["Ba", "4c", 0, 0.2544, 0.25], ["Cu", "8f", 0, 0.092, 0.5218], ["Cu", "8f", 0, 0.5026, 0.1267], ["S", "4c", 0, 0.9422, 0.25], ["S", "8f", 0, 0.3504, 0.5513]], "relaxed_in": "r²SCAN", "starting_structure": "a measured one from the Crystallography Open Database"}, "values": {"trapping_energy_eV": 0.0}, "ground_state": {"method": "r²SCAN", "program": "our DFT code", "energy_above_hull_meV_per_atom": 9, "magnetic_order": "none"}, "notes_on_the_results": {"notes": ["The perfect crystal gains by a distortion that a defect or a carrier set off in another calculation, so it is probably unstable at 0 K, and these numbers are for the undistorted form.", "The supercell has 80 atoms, and its images lie 10.1 Å apart. In that cell, at one mean-value k-point, away from Γ, VASP relaxed seven starting distortions with PBEsol, in which none bound the hole, and then the likeliest of them with r²SCAN. In r²SCAN, at that k-point, the undistorted cell's highest filled orbital is 64% on Cu and 35% on S, counting only what lies within spheres about the atoms.", "No self-trapped hole was found. From the likeliest starting structure it spread too far to count as localised in both functionals, even when the forces that it exerts on the atoms were artificially increased. So the trapping energy is given as 0. A large polaron, wider than the cell, isn't ruled out."]}, "run_times": {"this_property": ["Our DFT code, r²SCAN single point (16 atoms, 48 k-points): 18 s on 4 vCPUs (AMD EPYC).", "Our DFT code, r²SCAN DFPT permittivity and Born charges with their ground state (16 atoms, 48 k-points): 6.2 min on 16 vCPUs (AMD EPYC).", "Our DFT code, r²SCAN DFPT Γ-point phonons with their ground state (16 atoms, 48 k-points): 50 min on 16 vCPUs (AMD EPYC)."]}}